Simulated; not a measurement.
{"formula": "Ta2Ru3Ge", "space_group": "P4/mmm", "property": "Bader charges", "method": {"name": "r²SCAN, with Bader's analysis of the density", "program": "our DFT code", "known_error": "In our tests on over 100 crystals, our DFT code's and VASP's mean charges of an element differed by 0.01 e in the median, and by about 0.3 e at most, in perchlorates, where our DFT code's match a calculation with all the electrons."}, "notes": ["Sites are numbered by element in the order of the structure's list, and are given only where an element's atoms differ by 0.05 e or more.", "A Bader charge is not an oxidation state: in a salt it's usually smaller, and in an alloy it also counts how the atoms share the space.", "Our own script averages the atoms' charges, and gives any maximum of the density on a bond between two like atoms of a non-metal or metalloid to those atoms.", "Electrons between the atoms, as in an electride, count as an atom's unless the density has a maximum there.", "The values leave out spin–orbit coupling."], "caution": "The crystal's structure or ground state is in some doubt; see the notes after the results.", "structure": {"cell": {"a": 3.031, "c": 9.783}, "sites": [["Ta", "2g", 0, 0, 0.1728], ["Ru", "1c", 0.5, 0.5, 0], ["Ru", "2h", 0.5, 0.5, 0.3495], ["Ge", "1b", 0, 0, 0.5]], "relaxed_in": "r²SCAN", "starting_structure": "a calculated one from the Alexandria database"}, "values": {"mean_charges_e": {"Ta": 1.22, "Ru": -0.91, "Ge": 0.28}, "charges_of_unlike_sites_e": {"Ru1": -1.17, "Ru2": -0.77}, "mean_basin_volumes_Å3": {"Ta": 13.3, "Ru": 16.9, "Ge": 12.4}}, "ground_state": {"method": "r²SCAN", "program": "our DFT code", "energy_above_hull_meV_per_atom": 110, "magnetic_order": "antiferromagnetic"}, "notes_on_the_results": {"notes": ["The remaining notes are on the crystal's structure and ground state.", "Only some starts reach its moments, and DFT often gives such a metal moments that the real one lacks, so this one's may not be real."]}, "run_times": {"this_property": ["Our DFT code, r²SCAN single point with Bader charges (12 atoms, 512 k-points, spin-polarised): 60 s on 16 vCPUs (AMD EPYC)."]}}